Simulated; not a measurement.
{"formula": "TiN", "space_group": "Fm-3m", "property": "the elastic constants, and the bulk, shear and Young's moduli", "method": {"name": "small strains, starting from the crystal as relaxed in rVV10", "program": "VASP 6.6.1", "run_in": "rVV10", "as_run": ["VASP strained the relaxed crystal, in rVV10."], "in_general": "The cell is strained slightly along each independent direction, its atoms are relaxed, and the elastic constants are read from the stresses, in the ground state's own method and magnetic order. The moduli are Hill's means for a dense polycrystal at 0 K. They say how a perfect crystal gives at first, and nothing of when it yields or breaks. Our DFT code, VASP or ABINIT gives the forces and stresses, and our own scripts fit the constants to them. Outside our DFT code they also relax the atoms, and they correct VASP's stress for its cutoff."}, "notes": ["VASP strained the relaxed crystal, in rVV10."], "structure": {"cell": {"a": 4.274}, "sites": [["Ti", "4a", 0, 0, 0], ["N", "4b", 0.5, 0.5, 0.5]], "relaxed_in": "rVV10", "starting_structure": "a measured one from the Crystallography Open Database"}, "values": {"bulk_modulus_in_GPa": 271, "shear_modulus_in_GPa": 180, "Young's_modulus_in_GPa": 442}, "notes_on_the_results": {"notes": ["Elastic constants in GPa (atoms relaxed under strains of about 2%): C₁₁ = 561, C₁₂ = 126, C₄₄ = 159.", "A polycrystal, by Hill's mean: bulk modulus 271 GPa, shear modulus 180 GPa, Young's modulus 442 GPa, Poisson's ratio 0.23."]}, "run_times": {"this_calculation": ["The learned potential PET-OMat, finite-difference Hessian to precondition DFT's relaxation, 2 runs (2 atoms): 1 s each on 4 vCPUs (AMD EPYC).", "VASP, rVV10 relaxation in a fixed cell for the elastic constants, 2 runs (2 atoms, 27×27×27 k-mesh, 1 step): 1.8 to 2.2 min each on 16 vCPUs (AMD EPYC).", "Together these used 65 vCPU-minutes."]}}